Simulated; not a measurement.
{"subject": "A step of wet etching: the Al–O bond of Al(OH)F(H₂O)–OAl(OH)₂(H₂O), attacked in water by HF₂⁻, with 3 further water molecules", "context": "The cluster is a free molecule that stands for one site of Al₂O₃, with no lattice to hold it. A metal starts with at most four neighbours here, fewer than it has in many solids, and so may react far more easily than its film. Its levels include its uptake of water, which is taken to be fast, so they aren't like for like with a nonmetal's. It can take up only the case's own few waters, which it shares with any second metal, so it may still have too few. The etchant is met in buffered and dilute HF. Clusters and etchants are crossed systematically, so this needn't be a workable etch, and one step's rate isn't a film's etch rate.", "cluster_smiles": "[OH][Al]([OH])(<-[OH2])[O:2][Al:1]([OH])(<-[OH2])[F]", "etchant_smiles": "[F-:3].F", "numbered_atoms": "1 is the centre, 2 leaves it, and 3 or an atom like it attacks. Protons on N, O, S and halogens are free to move, so the names are of the starting forms.", "total_charge": -1, "method": {"search": "A learned potential (OrbMol-v2), with a correction for the solvent that we fitted to DFT, searched at random for the complexes, intermediates and saddles, with protons passing directly or by way of the other molecules. It kept only paths on which the named etchant breaks the named bond, though a water may bind the centre too, and which leave the cluster's other bonds whole. So an attack by another of the molecules, on another bond or on a capping group may be faster. It also left out structures with a further bridge to a metal, which can be much lower. Most of that search ran on a quicker network that we taught to copy the potential, which then refined the lowest. A second search tried more of the waters on each metal, and other ways of sharing them and their protons, at the minima and saddles of the likelier paths, and a third did so again at those that then seemed to decide the barrier. DFT converged those that seemed clearly lower, and ωB97M-V chose among them. B3LYP-D4 binds each of a metal's ligands about 10 kJ/mol more weakly than ωB97M-V. That, and its liking for H₃O⁺, were then allowed for in choosing those forms, the paths and the side wells. All structures are closed shells, so no path by way of radicals, or of the solid's own electrons and holes, was searched.", "structures_and_vibrations": "B3LYP-D4 in PySCF, in a C-PCM continuum of water with SMD's radii (but at least 2 Å for metals), then converged the lowest candidates, followed each saddle downhill to both its ends by relaxations in short steps, and gave the vibrations, by differences of its forces. Its basis is def2-SVP on H to F, and def2-TZVP on heavier atoms without the main groups' f functions, with diffuse functions on N, chalcogens and halogens. Every structure, vibration and energy here is from DFT or beyond. ", "energies": "Final energies are single points by PySCF, in the def2-TZVPD basis with density fitting, in SMD's continuum of water at 25 °C, with SMD18's radii for Br and I and at least 2 Å for each metal. Elements past Kr have def2's scalar-relativistic core potentials, and there is no other relativity, no spin–orbit coupling and no counterpoise correction. The second continuum is C-PCM, with 1.2 times the van der Waals radii (1.32 Å for H, and at least 2.4 Å for metals) and no surface tensions. The values in a vacuum are on the same structures. There most ions with two or more negative charges don't bind their last electrons, which only the basis holds in. CCSD(T) is a composite estimate of its basis limit in a vacuum, with ωB97M-V's solvation energy added: Hartree–Fock in quadruple zeta, MP2's correlation extrapolated from triple and quadruple zeta (both by PySCF), and Psi4's DLPNO-CCSD(T) less its local MP2 in triple zeta, with its normal cut-offs, but for a tight one on pairs and looser ones on triples. The bases are jun-cc-pV(n+d)Z for H, B to F and Al to Cl, cc-pwCVnZ for the d block, and aug-cc-pwCVnZ less its highest diffuse shell for the heavier p block, with core potentials from Cu on. The d block's outer cores and the heavier p block's d shells are correlated, and other cores are frozen. On 14 small reactions of ours, the local approximation was 0.014 eV (0.6% of their mean size) from canonical CCSD(T) on average, and at most 0.04 eV (3%), and bound every complex a little too weakly.", "charges_and_bond_orders": "Charges, Wiberg's bond orders (both in intrinsic atomic orbitals) and frontier levels are ωB97M-V's in SMD. Atoms are numbered by their lines in that point's own structure, and angles are in degrees.", "free_energies": "A free energy adds to each method's energy the zero-point and thermal terms of a rigid rotor and harmonic oscillator, with Grimme's free-rotor entropy for soft modes, at 1 mol/L. Each state is the lowest arrangement that was found for it, with no symmetry number or entropy of conformers, so values are for one bond. Changes of conformer and of hydrogen bonds, the moves of protons away from an intermediate's centre or within the reactants' and products' complexes, and a metal's uptake of water are all taken to be fast.", "barriers_and_rates": "The barrier is the largest rise in free energy along the path, from the separate reactants, their complex, or any intermediate that is reached before that rise's top. B3LYP-D4, with estimated thermal terms, judges which minima off the path are so reached. But where such a minimum seemed deep enough to raise the barrier, and its way in lay within about 30 kJ/mol of that top, ωB97M-V at 25 °C settles it for all methods. Every method's barrier is along the path that is lowest by ωB97M-V, which needn't be its own lowest. Rates are Eyring's, with no tunnelling or recrossing. The continuum is that of pure water at 25 °C at every temperature, which is a rough stand-in for a hot or concentrated bath, and its own entropy is counted in the energy. Bringing molecules together costs a gas's entropy here, so a barrier from the separate reactants probably grows too fast with temperature, by roughly 15 kJ/mol in 100 K, and these rates give no reliable activation energy."}, "known_errors": "These calculations missed their check against measurements, in every method. On 31 measured rates of molecules in water, ωB97M-V's barriers are 13 kJ/mol (17%) off on average, which is over a hundredfold in rate. It orders 49 of 53 clearly different pairs of molecules' rates rightly, but its differences are about as far off as the measured ones are large. Against 19 etch rates of Si, Ge and their compounds, each taken as one site's barrier, it's 27 kJ/mol (30%) off, and orders only 16 of 21 clear pairs rightly, so it doesn't predict selectivities. Its 22 activation energies are 30 kJ/mol (51%) too low on average. No molecule tested an oxidation, fluoride's attack on Si, or any bond of Si or Ge but Si–O, and nothing tested HfO₂, ZrO₂, a low-k film or any III–V compound but AlN. For metals, ωB97M-V's barriers are 15 kJ/mol (29%) too low on average for eight exchanges on dissolved Al and Ga. Against nine etch rates of metals' oxides they are 44 (54%) too low, and order only 8 of 14 clear pairs rightly. In our own tests, three new searches in place of the one, with an earlier and less thorough way of following them up, moved 102 barriers by 4 kJ/mol (6%) on average, 13 of them by over 10, and by at most 26. Converging and vibrating the structures again in a triple-zeta basis on every atom moved 21 smaller cases' barriers by 1.2 kJ/mol (1.4%) on average, and by at most 4. The forces leave out the grid's response. Adding it, on a finer grid, moved 34 structures' free energies by 0.3 kJ/mol on average (0.4% of a typical barrier), and by at most 3.", "separate_reactants": {"about": "The zero of every level is the cluster alone at 1 mol/L, and the etchant together with its waters at 1 mol/L, each in the continuum. The cluster's form has OH(Al) and OH(Al)(Al) in place of the named form's O(Al)(Al) and OH₂(Al), since none was found that is clearly lower by ωB97M-V. Its metal has taken up no more water there, so the other levels include any that it then binds. The etchant's waters are arranged as in a further search, for forms with fewer hydrogen bonds, whose softer vibrations lower the free energy. ", "cluster": {"centre": "Al6", "centre's_charge": 1.63, "centre's_neighbours": [{"atoms": "Al6–O5", "group": "OH(Al), which leaves", "length_ang": 1.831, "bond_order": 0.42, "charge": -0.9, "hydrogen_bonds_accepted": 0}, {"atoms": "Al6–O7", "group": "OH", "length_ang": 1.731, "bond_order": 0.67, "charge": -0.99, "hydrogen_bonds_accepted": 0, "angle_from_the_leaving_atom": 112}, {"atoms": "Al6–O8", "group": "OH", "length_ang": 1.767, "bond_order": 0.54, "charge": -0.9, "hydrogen_bonds_accepted": 1, "angle_from_the_leaving_atom": 100}, {"atoms": "Al6–F9", "group": "F", "length_ang": 1.7, "bond_order": 0.56, "charge": -0.66, "hydrogen_bonds_accepted": 0, "angle_from_the_leaving_atom": 107}], "highest_filled_eV": -11.064, "lowest_empty_eV": 0.418}, "etchant_with_its_waters": {"molecules": "HF₂⁻ + 3 H₂O", "highest_filled_eV": -11.33, "imaginary_modes_counted_as_real_per_cm": ["52i"]}}, "mechanism": "binding first: the metal takes a new group, beside its waters or in place of one, and the bond breaks afterwards", "lowest_path_found": [{"point": "the reactants' complex", "molecules": "Al₂H₁₁O₈F + F⁻ + HF + H₂O", "free_energy_at_25_C_kJ_per_mol": {"ωB97M-V": -18.1, "PBE0-D3(BJ)": -13.5, "r²SCAN-D4": -31.5, "LC-ωPBE-D3(BJ)": -14.5, "ωB97M-V in C-PCM": -42.1}, "energy_without_thermal_terms_by_ωB97M-V_kJ_per_mol": -111.8, "centre": "Al6", "centre's_charge": 1.49, "centre's_neighbours": [{"atoms": "Al6–O5", "group": "OH(Al), which leaves", "length_ang": 1.916, "bond_order": 0.37, "charge": -0.89, "hydrogen_bonds_accepted": 0}, {"atoms": "Al6–O7", "group": "OH₂", "length_ang": 1.974, "bond_order": 0.34, "charge": -0.73, "hydrogen_bonds_accepted": 0, "angle_from_the_leaving_atom": 170}, {"atoms": "Al6–O8", "group": "OH", "length_ang": 1.869, "bond_order": 0.44, "charge": -0.84, "hydrogen_bonds_accepted": 1, "angle_from_the_leaving_atom": 95}, {"atoms": "Al6–F9", "group": "F", "length_ang": 1.767, "bond_order": 0.48, "charge": -0.69, "hydrogen_bonds_accepted": 0, "angle_from_the_leaving_atom": 94}, {"atoms": "Al6–O13", "group": "OH₂", "length_ang": 1.972, "bond_order": 0.35, "charge": -0.74, "hydrogen_bonds_accepted": 0, "angle_from_the_leaving_atom": 87}, {"atoms": "Al6–O14", "group": "OH₂", "length_ang": 1.951, "bond_order": 0.35, "charge": -0.74, "hydrogen_bonds_accepted": 0, "angle_from_the_leaving_atom": 89}]}, {"point": "saddle 1", "what": "Between the two ends of its descents, Al6–F10 forms.", "unstable_mode_per_cm": "91i", "that_mode_mostly_changes": ["Al6–F10"], "free_energy_at_25_C_kJ_per_mol": {"ωB97M-V": 4.8, "PBE0-D3(BJ)": 15.0, "r²SCAN-D4": -8.5, "LC-ωPBE-D3(BJ)": 12.4, "ωB97M-V in C-PCM": -9.5}, "energy_without_thermal_terms_by_ωB97M-V_kJ_per_mol": -103.6, "centre": "Al6", "centre's_charge": 1.54, "centre's_neighbours": [{"atoms": "Al6–O5", "group": "OH(Al), which leaves", "length_ang": 1.791, "bond_order": 0.47, "charge": -0.91, "hydrogen_bonds_accepted": 0}, {"atoms": "Al6–O7", "group": "OH", "length_ang": 1.774, "bond_order": 0.54, "charge": -0.94, "hydrogen_bonds_accepted": 1, "angle_from_the_leaving_atom": 108}, {"atoms": "Al6–F9", "group": "F", "length_ang": 1.739, "bond_order": 0.5, "charge": -0.65, "hydrogen_bonds_accepted": 1, "angle_from_the_leaving_atom": 101}, {"atoms": "Al6–F10", "group": "F", "length_ang": 2.645, "bond_order": 0.12, "charge": -0.7, "hydrogen_bonds_accepted": 1, "angle_from_the_leaving_atom": 80}, {"atoms": "Al6–O13", "group": "OH", "length_ang": 1.747, "bond_order": 0.65, "charge": -0.99, "hydrogen_bonds_accepted": 0, "angle_from_the_leaving_atom": 117}]}, {"point": "intermediate 1", "what": "an intermediate with the bond whole, and a new group other than water on the metal", "molecules": "Al₂H₁₀O₇F₂ + F⁻ + 2 H₂O", "free_energy_at_25_C_kJ_per_mol": {"ωB97M-V": -56.1, "PBE0-D3(BJ)": -47.2, "r²SCAN-D4": -67.5, "LC-ωPBE-D3(BJ)": -46.0, "ωB97M-V in C-PCM": -72.6}, "energy_without_thermal_terms_by_ωB97M-V_kJ_per_mol": -163.4, "centre": "Al6", "centre's_charge": 1.51, "centre's_neighbours": [{"atoms": "Al6–O5", "group": "OH(Al), which leaves", "length_ang": 1.918, "bond_order": 0.37, "charge": -0.91, "hydrogen_bonds_accepted": 0}, {"atoms": "Al6–O7", "group": "OH₂", "length_ang": 1.977, "bond_order": 0.32, "charge": -0.73, "hydrogen_bonds_accepted": 0, "angle_from_the_leaving_atom": 85}, {"atoms": "Al6–O8", "group": "OH₂", "length_ang": 1.988, "bond_order": 0.34, "charge": -0.73, "hydrogen_bonds_accepted": 0, "angle_from_the_leaving_atom": 89}, {"atoms": "Al6–F9", "group": "F", "length_ang": 1.769, "bond_order": 0.48, "charge": -0.7, "hydrogen_bonds_accepted": 0, "angle_from_the_leaving_atom": 93}, {"atoms": "Al6–F11", "group": "F", "length_ang": 1.766, "bond_order": 0.48, "charge": -0.7, "hydrogen_bonds_accepted": 0, "angle_from_the_leaving_atom": 172}, {"atoms": "Al6–O13", "group": "OH₂", "length_ang": 1.959, "bond_order": 0.34, "charge": -0.73, "hydrogen_bonds_accepted": 0, "angle_from_the_leaving_atom": 89}]}, {"point": "saddle 2", "what": "Between the two ends of its descents, Al6–F11 forms.", "unstable_mode_per_cm": "132i", "that_mode_mostly_changes": ["Al6–F11"], "free_energy_at_25_C_kJ_per_mol": {"ωB97M-V": -23.8, "PBE0-D3(BJ)": -15.8, "r²SCAN-D4": -32.4, "LC-ωPBE-D3(BJ)": -12.4, "ωB97M-V in C-PCM": -49.3}, "energy_without_thermal_terms_by_ωB97M-V_kJ_per_mol": -120.6, "centre": "Al6", "centre's_charge": 1.53, "centre's_neighbours": [{"atoms": "Al6–O5", "group": "OH(Al), which leaves", "length_ang": 1.865, "bond_order": 0.39, "charge": -0.92, "hydrogen_bonds_accepted": 0}, {"atoms": "Al6–O7", "group": "OH₂", "length_ang": 1.961, "bond_order": 0.36, "charge": -0.73, "hydrogen_bonds_accepted": 0, "angle_from_the_leaving_atom": 89}, {"atoms": "Al6–O8", "group": "OH₂", "length_ang": 1.938, "bond_order": 0.37, "charge": -0.74, "hydrogen_bonds_accepted": 0, "angle_from_the_leaving_atom": 89}, {"atoms": "Al6–F9", "group": "F", "length_ang": 1.728, "bond_order": 0.52, "charge": -0.68, "hydrogen_bonds_accepted": 0, "angle_from_the_leaving_atom": 147}, {"atoms": "Al6–F10", "group": "F", "length_ang": 1.728, "bond_order": 0.5, "charge": -0.68, "hydrogen_bonds_accepted": 0, "angle_from_the_leaving_atom": 103}, {"atoms": "Al6–F11", "group": "F", "length_ang": 2.592, "bond_order": 0.14, "charge": -0.67, "hydrogen_bonds_accepted": 3, "angle_from_the_leaving_atom": 66}], "other_imaginary_modes_counted_as_real_per_cm": ["40i"]}, {"point": "intermediate 2", "what": "an intermediate with the bond whole, and a new group other than water on the metal", "molecules": "Al₂H₈O₆F₃⁻ + 3 H₂O", "free_energy_at_25_C_kJ_per_mol": {"ωB97M-V": -83.9, "PBE0-D3(BJ)": -71.8, "r²SCAN-D4": -90.8, "LC-ωPBE-D3(BJ)": -71.1, "ωB97M-V in C-PCM": -101.3}, "energy_without_thermal_terms_by_ωB97M-V_kJ_per_mol": -182.7, "centre": "Al6", "centre's_charge": 1.51, "centre's_neighbours": [{"atoms": "Al6–O5", "group": "OH(Al), which leaves", "length_ang": 1.948, "bond_order": 0.34, "charge": -0.89, "hydrogen_bonds_accepted": 0}, {"atoms": "Al6–O7", "group": "OH₂", "length_ang": 1.985, "bond_order": 0.32, "charge": -0.73, "hydrogen_bonds_accepted": 0, "angle_from_the_leaving_atom": 88}, {"atoms": "Al6–O8", "group": "OH₂", "length_ang": 1.992, "bond_order": 0.32, "charge": -0.72, "hydrogen_bonds_accepted": 0, "angle_from_the_leaving_atom": 87}, {"atoms": "Al6–F9", "group": "F", "length_ang": 1.796, "bond_order": 0.45, "charge": -0.66, "hydrogen_bonds_accepted": 1, "angle_from_the_leaving_atom": 90}, {"atoms": "Al6–F10", "group": "F", "length_ang": 1.771, "bond_order": 0.48, "charge": -0.7, "hydrogen_bonds_accepted": 0, "angle_from_the_leaving_atom": 175}, {"atoms": "Al6–F11", "group": "F", "length_ang": 1.798, "bond_order": 0.44, "charge": -0.66, "hydrogen_bonds_accepted": 1, "angle_from_the_leaving_atom": 87}]}, {"point": "saddle 3", "what": "Between the two ends of its descents, Al6–O5 breaks.", "unstable_mode_per_cm": "86i", "that_mode_mostly_changes": ["O5–Al6"], "free_energy_at_25_C_kJ_per_mol": {"ωB97M-V": -43.3, "PBE0-D3(BJ)": -36.6, "r²SCAN-D4": -54.9, "LC-ωPBE-D3(BJ)": -30.2, "ωB97M-V in C-PCM": -63.7}, "energy_without_thermal_terms_by_ωB97M-V_kJ_per_mol": -147.4, "centre": "Al6", "centre's_charge": 1.55, "centre's_neighbours": [{"atoms": "Al6–O5", "group": "OH(Al), which leaves", "length_ang": 2.878, "bond_order": 0.08, "charge": -0.92, "hydrogen_bonds_accepted": 1}, {"atoms": "Al6–O7", "group": "OH₂", "length_ang": 1.963, "bond_order": 0.34, "charge": -0.73, "hydrogen_bonds_accepted": 0, "angle_from_the_leaving_atom": 81}, {"atoms": "Al6–O8", "group": "OH₂", "length_ang": 1.882, "bond_order": 0.4, "charge": -0.75, "hydrogen_bonds_accepted": 0, "angle_from_the_leaving_atom": 80}, {"atoms": "Al6–F9", "group": "F", "length_ang": 1.753, "bond_order": 0.49, "charge": -0.68, "hydrogen_bonds_accepted": 0, "angle_from_the_leaving_atom": 70}, {"atoms": "Al6–F10", "group": "F", "length_ang": 1.73, "bond_order": 0.52, "charge": -0.68, "hydrogen_bonds_accepted": 0, "angle_from_the_leaving_atom": 172}, {"atoms": "Al6–F11", "group": "F", "length_ang": 1.767, "bond_order": 0.47, "charge": -0.66, "hydrogen_bonds_accepted": 1, "angle_from_the_leaving_atom": 87}]}, {"point": "the products' complex", "molecules": "AlH₆O₃F₃ + AlH₄O₄⁻ + 2 H₂O", "free_energy_at_25_C_kJ_per_mol": {"ωB97M-V": -70.7, "PBE0-D3(BJ)": -59.5, "r²SCAN-D4": -79.4, "LC-ωPBE-D3(BJ)": -57.6, "ωB97M-V in C-PCM": -88.6}, "energy_without_thermal_terms_by_ωB97M-V_kJ_per_mol": -172.8, "centre": "Al6", "centre's_charge": 1.5, "centre's_neighbours": [{"atoms": "Al6–O5", "group": "OH(Al), which leaves", "length_ang": 4.07, "bond_order": 0, "charge": -0.95, "hydrogen_bonds_accepted": 1}, {"atoms": "Al6–O7", "group": "OH₂", "length_ang": 1.983, "bond_order": 0.33, "charge": -0.73, "hydrogen_bonds_accepted": 0}, {"atoms": "Al6–O8", "group": "OH₂", "length_ang": 1.989, "bond_order": 0.32, "charge": -0.72, "hydrogen_bonds_accepted": 0}, {"atoms": "Al6–F9", "group": "F", "length_ang": 1.773, "bond_order": 0.47, "charge": -0.7, "hydrogen_bonds_accepted": 0}, {"atoms": "Al6–F10", "group": "F", "length_ang": 1.8, "bond_order": 0.43, "charge": -0.66, "hydrogen_bonds_accepted": 1}, {"atoms": "Al6–F11", "group": "F", "length_ang": 1.778, "bond_order": 0.47, "charge": -0.71, "hydrogen_bonds_accepted": 0}, {"atoms": "Al6–O14", "group": "OH₂", "length_ang": 1.967, "bond_order": 0.34, "charge": -0.74, "hydrogen_bonds_accepted": 0}]}], "barrier": {"at_25_C_kJ_per_mol": {"ωB97M-V": 40.6, "PBE0-D3(BJ)": 35.2, "r²SCAN-D4": 35.8, "LC-ωPBE-D3(BJ)": 40.9, "ωB97M-V in C-PCM": 37.6}, "range_over_the_methods_kJ_per_mol": 5.7, "that_range_as_percent_of_ωB97M-V's_barrier": 14, "by_ωB97M-V_it_runs": "from intermediate 2 to saddle 3", "its_parts_by_ωB97M-V_kJ_per_mol": {"energy_in_a_vacuum": 9.2, "the_continuum": 26.2, "zero_point_energy": 1.4, "thermal_enthalpy": -3.8, "minus_T_times_entropy": 7.6}, "the_same_rise_by_the_structures'_B3LYP-D4_kJ_per_mol": 34.7}, "rates": [{"celsius": 25, "barrier_by_ωB97M-V_kJ_per_mol": 40.6, "log10_of_the_rate_per_second_with_1_mol_per_L_of_etchant": {"ωB97M-V": 5.7, "PBE0-D3(BJ)": 6.6, "r²SCAN-D4": 6.5, "LC-ωPBE-D3(BJ)": 5.6, "ωB97M-V in C-PCM": 6.2}}, {"celsius": 80, "barrier_by_ωB97M-V_kJ_per_mol": 42.0, "log10_of_the_rate_per_second_with_1_mol_per_L_of_etchant": {"ωB97M-V": 6.7, "PBE0-D3(BJ)": 7.5, "r²SCAN-D4": 7.4, "LC-ωPBE-D3(BJ)": 6.6, "ωB97M-V in C-PCM": 7.1}}], "ways_into_side_wells": [{"from": "intermediate 2", "to": "an intermediate with the bond whole, and a new group other than water on the metal", "point": "saddle 4", "what": "Between the two ends of its descents, H28 moves from O5 to O14.", "unstable_mode_per_cm": "430i", "that_mode_mostly_changes": ["O5–H28", "O14–H28"], "free_energy_at_25_C_kJ_per_mol": {"ωB97M-V": -35.6, "PBE0-D3(BJ)": -39.6, "r²SCAN-D4": -50.3, "LC-ωPBE-D3(BJ)": -27.3, "ωB97M-V in C-PCM": -42.9}, "energy_without_thermal_terms_by_ωB97M-V_kJ_per_mol": -117.6, "centre": "Al6", "centre's_charge": 1.64, "centre's_neighbours": [{"atoms": "Al6–O5", "group": "O(Al), which leaves", "length_ang": 1.75, "bond_order": 0.54, "charge": -1.02, "hydrogen_bonds_accepted": 2}, {"atoms": "Al6–F9", "group": "F", "length_ang": 1.71, "bond_order": 0.53, "charge": -0.64, "hydrogen_bonds_accepted": 1, "angle_from_the_leaving_atom": 112}, {"atoms": "Al6–F10", "group": "F", "length_ang": 1.7, "bond_order": 0.56, "charge": -0.66, "hydrogen_bonds_accepted": 0, "angle_from_the_leaving_atom": 112}, {"atoms": "Al6–F11", "group": "F", "length_ang": 1.716, "bond_order": 0.52, "charge": -0.63, "hydrogen_bonds_accepted": 1, "angle_from_the_leaving_atom": 110}], "other_changing_bonds": [{"atoms": "O5–H28", "length_ang": 1.279, "bond_order": 0.34}, {"atoms": "O14–H28", "length_ang": 1.154, "bond_order": 0.47}]}], "net_reaction": {"about": "That bond's reaction with the neutral reagent, between separate molecules in the continuum with no explicit water, each at 1 mol/L but for water, which is pure. The form of [OH][Al]([OH])(<-[OH2])[O][Al]([OH])(<-[OH2])[F] that is used has OH(Al) and OH(Al)(Al) in place of the named form's O(Al)(Al) and OH₂(Al), since none was found that is clearly lower by ωB97M-V. Against eight measured equilibria, ωB97M-V's net reactions are 28 kJ/mol (109%) too favourable for the four in which HF replaces a borate's OH, and 6 (47%) off on average for the rest. Against the NBS tables (Wagman et al., J. Phys. Chem. Ref. Data 11, Suppl. 2, 1982), ωB97M-V in SMD hydrates a lone HF 14 kJ/mol (43%) too weakly, and a water 4 kJ/mol (16%) too strongly, which by itself makes the side with HF too high.", "smiles": "F + [OH][Al]([OH])(<-[OH2])[O][Al]([OH])(<-[OH2])[F] >> [OH][Al](<-[OH2])([F])[F] + [OH][Al]([OH])([OH])<-[OH2]", "free_energy_at_25_C_kJ_per_mol": {"ωB97M-V": -19.5, "PBE0-D3(BJ)": -11.6, "r²SCAN-D4": -14.7, "LC-ωPBE-D3(BJ)": -15.4, "CCSD(T)": -21.8, "ωB97M-V in C-PCM": -7.1}, "energy_without_thermal_terms_by_ωB97M-V_kJ_per_mol": -2.6}, "other_saddles_or_held_points": {"about": "These are the structures' own B3LYP-D4 energies, with no thermal terms, above the reactants' complex. None is on the paths above.", "list": [{"between": ["intermediate 1", "an intermediate with the bond whole, and a new group other than water on the metal"], "is_a_saddle": true, "energy_kJ_per_mol": 2.0, "changing_bonds_ang": ["O–H 1.42", "O–H 1.07", "O–H 1.15", "O–H 1.29"]}, {"between": ["the products' complex", "intermediate 1"], "is_a_saddle": true, "energy_kJ_per_mol": 8.7, "changing_bonds_ang": ["O–Al 2.78"]}, {"between": ["an intermediate with the bond whole, and a new group other than water on the metal", "an intermediate with the bond whole, and a new group other than water on the metal"], "is_a_saddle": true, "energy_kJ_per_mol": 19.9, "changing_bonds_ang": ["O–H 1.52", "Al–F 2.20", "O–H 1.23", "O–H 1.03", "F–H 1.12"]}, {"between": ["the reactants' complex", "an intermediate with the bond whole, and a new group other than water on the metal"], "is_a_saddle": true, "energy_kJ_per_mol": 59.6, "changing_bonds_ang": ["Al–F 2.44"]}]}, "starts_in_the_search": 9556, "series": ["M(OH)F(H₂O)–OM(OH)₂(H₂O), in which what changes is the element M", "Al(OH)F(H₂O)–OAl(OH)₂(H₂O) with each etchant"], "structures_ang": {"the separate cluster": ["O 0.188 0.718 1.629", "Al 0.192 -1.062 1.179", "O -1.092 -1.933 1.940", "O 1.684 -1.847 1.555", "O -0.029 -0.816 -0.615", "Al -0.517 0.610 -1.654", "O 0.521 0.800 -3.027", "O -0.513 1.889 -0.435", "F -2.091 0.299 -2.218", "H -0.220 1.012 2.460", "H -2.003 -1.649 1.789", "H 2.509 -1.476 1.215", "H 0.140 -1.624 -1.130", "H 1.460 0.973 -2.879", "H -0.104 1.355 0.838", "H -0.126 2.751 -0.647"], "the reactants' complex": ["O 2.153 -0.946 -1.524", "Al 1.683 0.745 -1.723", "O 1.995 1.712 -0.277", "O 2.250 1.391 -3.238", "O -0.118 0.621 -1.653", "Al -1.235 -0.137 -0.292", "O -2.103 -1.053 1.225", "O -2.252 1.410 -0.036", "F -2.413 -0.786 -1.439", "F -0.581 -2.957 1.796", "F -1.306 3.545 0.237", "O 0.984 -1.170 2.819", "O -0.128 -1.762 -0.452", "O 0.003 0.566 1.043", "H 3.009 -1.150 -1.123", "H 2.878 1.695 0.115", "H 0.410 -1.935 2.535", "H 2.188 2.345 -3.380", "H -1.598 -1.876 1.549", "H -1.749 2.531 0.103", "H -2.995 1.481 -0.651", "H 0.371 -0.061 1.729", "H 0.717 -0.968 3.729", "H -3.015 -1.331 1.047", "H 0.808 -1.610 -0.769", "H -0.123 -2.347 0.353", "H 0.787 1.072 0.679", "H -0.620 0.976 -2.400"], "saddle 1": ["O -0.283 0.869 1.970", "Al 0.967 -0.191 0.832", "O 2.070 -0.478 2.220", "O 1.936 -1.275 -0.421", "O -0.128 0.275 -0.639", "Al -1.443 -0.542 -1.541", "O -1.701 -2.136 -0.806", "O -0.177 -1.744 1.249", "F -2.825 0.385 -1.039", "F 0.622 -2.014 -2.291", "F 0.329 2.832 -0.816", "O -1.885 2.494 0.596", "O -1.431 -0.361 -3.278", "O 1.982 1.436 0.406", "H 0.113 1.344 2.716", "H 1.972 -1.330 2.662", "H -2.341 1.827 0.043", "H 1.379 -1.636 -1.266", "H -1.146 -2.784 -1.270", "H -0.836 -1.991 0.515", "H -0.696 -1.642 2.062", "H 1.410 2.145 -0.058", "H -0.920 1.500 1.515", "H -1.117 2.780 0.036", "H 2.452 -2.006 -0.052", "H -0.687 -0.857 -3.652", "H 2.427 1.856 1.158", "H -0.045 1.243 -0.851"], "intermediate 1": ["O -0.713 2.453 1.730", "Al -0.724 0.711 1.503", "O 0.588 0.037 2.463", "O -2.286 -0.079 1.746", "O -0.394 0.297 -0.214", "Al -0.842 -1.091 -1.461", "O 0.441 -2.189 -0.432", "O 0.696 -0.512 -2.581", "F -1.938 -0.051 -2.380", "F 1.988 1.082 -1.135", "F -1.089 -2.512 -2.480", "O 2.425 -0.850 0.670", "O -2.256 -1.695 -0.247", "O 1.649 3.260 0.434", "H -1.454 2.961 1.372", "H 0.874 0.518 3.251", "H 1.863 -0.511 1.413", "H -2.527 -0.393 2.628", "H 0.756 -2.980 -0.895", "H 0.419 -0.098 -3.414", "H 1.312 0.149 -2.121", "H 1.809 2.491 -0.159", "H 2.417 -0.109 0.017", "H 1.244 -1.736 -0.019", "H -2.387 -1.125 0.585", "H -3.125 -1.791 -0.667", "H 0.812 3.033 0.900", "H 0.443 0.731 -0.510"], "saddle 2": ["O -0.898 -0.002 3.368", "Al -1.395 0.377 1.736", "O -1.794 2.069 1.452", "O -2.583 -0.800 1.173", "O -0.093 0.123 0.524", "Al -0.211 -0.188 -1.311", "O -1.284 -1.783 -0.923", "O 0.960 1.325 -1.617", "F 0.446 -0.984 -2.698", "F -1.611 0.712 -1.774", "F 1.795 -1.372 -0.174", "O 0.527 -3.613 -0.188", "O 3.415 0.419 -1.058", "O 0.126 3.293 -0.012", "H -0.407 0.673 3.855", "H -2.313 2.556 2.104", "H -3.324 -1.087 1.720", "H -0.609 2.902 0.535", "H -1.877 -1.598 -0.138", "H 1.930 1.136 -1.481", "H 0.705 -0.405 0.753", "H 0.844 -4.186 -0.901", "H -0.730 -2.577 -0.680", "H 1.144 -2.826 -0.180", "H 3.899 0.096 -1.832", "H 2.905 -0.368 -0.711", "H 0.715 2.097 -1.026", "H -0.284 4.012 -0.516"], "intermediate 2": ["O -2.727 -1.489 -0.575", "Al -1.054 -1.099 -0.944", "O -0.044 -2.467 -0.462", "O -0.749 -0.492 -2.564", "O -0.453 0.211 0.127", "Al 0.834 0.465 1.566", "O 1.002 -1.509 1.679", "O 2.249 0.336 0.171", "F -0.497 0.413 2.771", "F 2.106 0.611 2.790", "F 0.715 2.230 1.244", "O -2.783 -0.984 2.213", "O 0.559 3.283 -1.195", "O 1.556 0.951 -2.305", "H -3.420 -0.980 -1.018", "H -0.443 -3.346 -0.426", "H -0.950 -1.045 -3.330", "H 1.214 1.838 -2.042", "H 0.578 -1.869 2.474", "H 2.812 -0.453 0.185", "H -0.850 1.075 -0.057", "H -1.956 -0.478 2.367", "H -2.802 -1.151 1.244", "H 0.611 -2.013 0.889", "H 1.112 4.077 -1.243", "H 0.643 2.961 -0.264", "H 1.995 0.501 -0.791", "H 0.743 0.422 -2.506"], "saddle 3": ["O -2.516 -2.431 -0.971", "Al -1.181 -1.303 -0.801", "O 0.096 -2.211 0.065", "O -0.565 -0.648 -2.321", "O -1.534 0.161 0.119", "Al 0.521 1.139 1.880", "O 0.817 -0.788 2.105", "O 1.526 0.943 0.302", "F -0.974 0.932 2.771", "F 1.712 1.544 3.067", "F 0.082 2.759 1.325", "O 2.570 -1.342 -0.583", "O -1.726 2.727 -0.698", "O 0.576 1.756 -2.001", "H -3.295 -2.138 -1.463", "H -0.044 -3.154 0.230", "H -0.218 -1.263 -2.980", "H -0.214 2.265 -1.711", "H 0.401 -1.130 2.911", "H 1.179 1.338 -0.564", "H -1.915 0.081 1.005", "H 3.221 -1.751 0.007", "H 1.720 -1.824 -0.411", "H 0.525 -1.404 1.351", "H -1.142 3.026 0.028", "H -1.797 1.761 -0.483", "H 1.981 0.090 0.045", "H 0.195 0.862 -2.223"], "the products' complex": ["O -1.409 -3.426 -1.871", "Al -1.077 -2.064 -0.823", "O -0.978 -2.486 0.900", "O 0.435 -1.298 -1.373", "O -2.231 -0.722 -0.861", "Al 0.206 1.301 1.696", "O -0.838 -0.285 2.268", "O 1.373 0.022 0.715", "F -0.978 2.284 2.575", "F 1.122 2.685 1.000", "F 1.322 1.082 3.062", "O 2.689 2.468 -1.118", "O 0.447 1.310 -2.293", "O -0.895 1.360 0.067", "H -2.088 -4.056 -1.593", "H -0.356 -3.173 1.176", "H 1.108 -1.873 -1.763", "H -0.397 1.515 -0.778", "H -1.746 -0.085 2.541", "H 1.857 -0.594 1.285", "H -3.106 -0.875 -0.478", "H 2.881 3.361 -1.440", "H 2.151 2.597 -0.297", "H -0.870 -1.157 1.748", "H 0.500 0.345 -2.097", "H 1.310 1.684 -2.002", "H 1.051 -0.500 -0.083", "H -1.485 0.581 -0.165"], "saddle 4": ["O -1.788 1.875 1.638", "Al -1.421 0.237 1.125", "O -2.739 -0.357 0.095", "O -1.023 -0.873 2.433", "O 0.041 0.203 0.083", "Al 0.476 1.332 -1.181", "O 2.072 0.547 2.015", "O 2.276 -1.782 -2.449", "F 0.682 2.919 -0.580", "F -0.695 1.376 -2.413", "F 1.968 0.865 -1.888", "O -2.009 -2.509 -1.293", "O 0.857 3.106 2.207", "O 0.467 -2.108 -0.545", "H -1.020 2.367 1.981", "H -2.356 -1.702 -0.808", "H -1.677 -0.985 3.135", "H -2.163 -2.331 -2.233", "H 2.903 0.669 1.532", "H 1.979 -1.985 -3.350", "H 1.120 -2.089 -1.308", "H -0.437 -2.368 -0.914", "H 1.406 0.346 1.318", "H -3.624 -0.418 0.480", "H 0.817 3.227 1.239", "H 1.325 2.247 2.294", "H 2.257 -0.802 -2.386", "H 0.307 -1.009 -0.229"]}, "run_times": ["search by a learned potential (OrbMol-v2) plus a model of solvation (28 atoms): 611 s on 32 vCPUs (AMD EPYC).", "convergence of saddles, with the descents to their ends, by B3LYP-D4 in C-PCM water, in PySCF, 10 runs (28 atoms): 415 to 1,152 s each on 16 vCPUs (AMD EPYC).", "relaxation of the lowest candidates by B3LYP-D4 in C-PCM water, in PySCF, 7 runs (28 atoms): 217 to 558 s each on 16 vCPUs (AMD EPYC, Intel Xeon).", "search by a learned potential (OrbMol-v2) plus a model of solvation, 7 runs (12 to 28 atoms): 55 to 2,658 s each on 16 vCPUs (AMD EPYC, Intel Xeon).", "vibrations by B3LYP-D4 in C-PCM water, in PySCF, 9 runs (28 atoms): 515 to 1,853 s each on 32 vCPUs (AMD EPYC, Intel Xeon).", "def2-TZVPD single points in PySCF, in four functionals in SMD water, and in ωB97M-V also in C-PCM and a vacuum, 16 runs (28 atoms): 541 to 925 s each on 8 vCPUs (AMD EPYC, Intel Xeon).", "relaxation of the lowest candidates by B3LYP-D4 in C-PCM water, in PySCF, 2 runs (16 atoms): 153 to 244 s each on 8 vCPUs (AMD EPYC).", "vibrations by B3LYP-D4 in C-PCM water, in PySCF, 2 runs (16 atoms): 199 to 243 s each on 16 vCPUs (AMD EPYC).", "def2-TZVPD single points in PySCF, in four functionals in SMD water, and in ωB97M-V also in C-PCM and a vacuum, 7 runs (2 to 16 atoms): 11 to 351 s each on 4 vCPUs (AMD EPYC, Intel Xeon).", "relaxation of the lowest candidates by B3LYP-D4 in C-PCM water, in PySCF, 7 runs (2 to 12 atoms): 12 to 152 s each on 4 vCPUs (AMD EPYC, Intel Xeon).", "vibrations by B3LYP-D4 in C-PCM water, in PySCF, 6 runs (2 to 12 atoms): 7 to 189 s each on 4 vCPUs (AMD EPYC, Intel Xeon).", "search by a learned potential (OrbMol-v2) plus a model of solvation, 3 runs (2 to 10 atoms): 11 to 229 s each on 4 vCPUs (AMD EPYC)."]}